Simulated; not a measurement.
{"formula": "GeS2", "space_group": "I4_1/acd", "property": "vacancy", "of": {"defect": "Ge vacancy", "charge": 0}, "method": {"name": "r²SCAN+rVV10 supercell, relaxed in a fixed cell", "program": "dft", "known_error": "In 25 pure metals the vacancy's energy was 0.3 eV from the measured one on average and up to 1.1 eV off, and five vacancies other than O's in compounds with a gap were 0.2 to 1.1 eV too low; no alloy or metallic compound was checked, and of magnetic compounds only two oxides, whose O vacancies were 0.3 and 0.9 eV too high."}, "notes": ["Only the neutral defect was calculated, though in a crystal with a gap a charged one may cost less.", "The remaining notes are on the crystal's structure and ground state.", "The gap in r²SCAN+rVV10 is typically 20 to 30% too narrow, by our tests."], "structure": {"origin_choice": 2, "cell": {"a": 11.046, "c": 18.837}, "sites": [["Ge", "32g", 0.0943, 0.1247, 0.3109], ["S", "16d", 0, 0.25, 0.0137], ["S", "16e", 0.2125, 0, 0.25], ["S", "32g", 0.0307, 0.0136, 0.8759]], "relaxed_in": "r²SCAN+rVV10", "starting_structure": "a calculated one from the Materials Project"}, "values": {"formation_energy_with_its_atom_put_in_its_element_eV": null, "element_as": null, "change_of_net_moment_muB": null}, "ground_state": {"method": "r²SCAN+rVV10", "program": "dft", "energy_above_hull_meV_per_atom": 0, "magnetic_order": "none"}, "notes_on_the_results": {"notes": ["Its energy isn't settled. Of the 74 atoms over 5.0 Å away, it moves 1 by more than the 0.5 Å that is allowed. The largest such move is S's 0.50 Å, so the supercell may be too small for it, or the crystal unstable. In a supercell of 96 atoms that repeats every 11.0 Å, the calculation gave 3.12 eV for the vacancy, against Ge (space group Fd-3m). A lone vacancy's energy in this crystal may be very different, so nothing here counts as a value. A learned potential (PET-OMat) gave DFT its first guess. Ten further starting structures for DFT had a new bond or two between the vacancy's anions, or one anion moved into the empty site. Those gave no clearly lower form."]}, "run_times": {"this_property": ["The learned potential PET-OMat, relaxations of a supercell with a vacancy (95 atoms, 1 defect position): 75 s on 16 vCPUs (AMD EPYC).", "r²SCAN+rVV10 relaxation in a fixed cell, 14 runs (4 k-points): from 28 s (96 atoms, 6 steps) to 4.1 min (95 atoms, 15 steps) on 16 vCPUs, summing to 22 min.", "r²SCAN+rVV10 single point, 30 runs: from 8 s (48 atoms, 16 k-points) to 99 s (95 atoms, 4 k-points, spin-polarised) on 16 vCPUs, summing to 26 min.", "r²SCAN+rVV10 single point (48 atoms, 8 k-points): 31 s on 4 vCPUs (Intel Xeon).", "Together these used 13 vCPU-hours.", "Its runs, timed or not, include those on the perfect crystal, but not any shared ones behind its element's energy."]}}